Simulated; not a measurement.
{"material": "amorphous Hf₀.₅Si₀.₅O₁.₄₅N₀.₃₆ on Si", "family": "amorphous insulators on silicon, germanium and other cubic channels", "design": {"channel": "Si", "host": "Hf", "guest": "Si", "share": 0.5, "nitrogen": 0.2}, "what": "one cell of amorphous Hf₀.₅Si₀.₅O₁.₄₅N₀.₃₆", "formula": "Hf19N14O55Si19", "method": "Quenched from the melt with the learned potential PET-MAD, which also gave the vibrations, and relaxed with its cell in r²SCAN (our DFT code). The gap with vibrations is from one snapshot, so its difference from the gap at rest is noisy. A gap is at Γ. It passes over one filled level for every 20 anions, and up to as many empty ones that are spread over fewer than ten atoms. The optical permittivity is from r²SCAN in VASP.", "check_against_measurements": {"summary": "This method failed its check, against internal photoemission from one group on 12 channels and photoemission from seven groups on silicon. Between channels, a change in the insulator's conduction edge over the channel's valence edge was 0.68 eV off (root mean square), where 0.5 was allowed and predicting no change gives 0.70. A change of insulator was 0.69 eV off for electrons, against 0.64, and 0.87 for holes, against 0.92. Without silica, both were about twice as far off as predicting no change. Against internal photoemission, the conduction edges of insulators other than silica lay 0.5 eV too low on silicon, on average, and 0.5 eV too high on germanium. Barriers for holes were 0.7 eV too high on average, and Al₂O₃'s and HfO₂'s on silicon 0.9 to 2.3 eV too high. Nine of the alloy channels weren't compared, SiGe among them. The channel's gap, which the barrier for electrons subtracts, is unchecked, as are the density, the permittivity and the bonds.", "properties": {}}, "caveats": ["By our own rule, a cell is partly crystallised if its cations' strongest Bragg peak is over half a perfect crystal's. Glassy ones have 0.15 to 0.4 of it, and some lie between.", "The hybrid's gaps of these glasses can miss those of real films by about 2 eV either way. Silica's is 9.9 eV against a measured 8.9 (Afanas'ev and Stesmans, 2000)."], "quench_ps": 13.8, "partly_crystallised": false, "density_g_cm3": 5.591, "optical_permittivity_zz": 3.416, "gap_ev": {"r2scan": 4.293, "hse06": 5.09, "dielectric_dependent_pbe0": 6.222, "dielectric_dependent_pbe0_with_vibrations": 6.101}, "cations": {"Hf": {"anions_around": 5.895, "median_bond_angstrom": 2.111}, "Si": {"anions_around": 4.0, "median_bond_angstrom": 1.656}}, "largest_force_left_ev_angstrom": 0.03, "structure_from_learned_potential": {"lattice_angstrom": [[11.411, 0.0, 0.0], [0.0, 11.411, 0.0], [0.0, 0.0, 11.411]], "sites_fractional": [["O", 0.2738, 0.1189, 0.71], ["O", 0.5488, 0.5729, 0.473], ["O", 0.769, 0.734, 0.2621], ["O", 0.3584, 0.5948, 0.1442], ["N", 0.5815, 0.0546, 0.3515], ["O", 0.519, 0.735, 0.6073], ["Si", 0.8601, 0.2209, 0.3376], ["Si", 0.995, 0.5608, 0.2321], ["Si", 0.547, 0.9189, 0.3022], ["O", 0.1109, 0.1301, 0.1137], ["Hf", 0.6564, 0.1002, 0.7532], ["O", 0.4893, 0.2443, 0.2926], ["N", 0.8859, 0.1018, 0.4218], ["Si", 0.7015, 0.7801, 0.1452], ["Si", 0.6113, 0.1638, 0.2569], ["O", 0.3754, 0.0267, 0.4966], ["Hf", 0.1442, 0.7388, 0.6696], ["O", 0.9948, 0.6959, 0.171], ["O", 0.6788, 0.7088, 0.7527], ["O", 0.289, 0.8196, 0.05], ["Hf", 0.9593, 0.477, 0.9802], ["Hf", 0.2186, 0.0034, 0.0609], ["Hf", 0.2614, 0.4728, 0.0888], ["O", 0.6095, 0.1391, 0.1166], ["N", 0.176, 0.7496, 0.297], ["N", 0.1196, 0.4714, 0.2212], ["Hf", 0.3351, 0.751, 0.2111], ["O", 0.5836, 0.1809, 0.6037], ["O", 0.3227, 0.4669, 0.9226], ["N", 0.7772, 0.6637, 0.4957], ["Hf", 0.908, 0.2245, 0.8477], ["O", 0.9311, 0.9437, 0.8943], ["O", 0.3998, 0.9795, 0.9445], ["O", 0.3933, 0.3062, 0.5427], ["Si", 0.2324, 0.7264, 0.4331], ["N", 0.6615, 0.4289, 0.6838], ["Hf", 0.7523, 0.0227, 0.0529], ["N", 0.7841, 0.8346, 0.0332], ["O", 0.997, 0.7015, 0.5836], ["Hf", 0.3271, 0.8323, 0.8754], ["N", 0.8832, 0.4047, 0.8383], ["O", 0.7262, 0.242, 0.2946], ["O", 0.6309, 0.0459, 0.9195], ["Si", 0.9187, 0.6171, 0.5028], ["Si", 0.3631, 0.2319, 0.2153], ["Hf", 0.2661, 0.45, 0.5845], ["Hf", 0.7088, 0.663, 0.9296], ["O", 0.1236, 0.54, 0.9545], ["O", 0.0741, 0.1786, 0.8092], ["O", 0.1726, 0.4647, 0.7306], ["Si", 0.9894, 0.1966, 0.0891], ["O", 0.8822, 0.6405, 0.9399], ["Hf", 0.6556, 0.5877, 0.6069], ["Si", 0.8741, 0.9753, 0.3423], ["O", 0.5004, 0.2124, 0.8186], ["O", 0.0635, 0.7864, 0.8312], ["O", 0.4062, 0.4754, 0.6878], ["O", 0.0228, 0.3137, 0.0127], ["N", 0.1217, 0.3793, 0.4922], ["O", 0.72, 0.2591, 0.8301], ["O", 0.0477, 0.9572, 0.6792], ["O", 0.9465, 0.2681, 0.626], ["Si", 0.5709, 0.8058, 0.7237], ["Hf", 0.5035, 0.3343, 0.6882], ["O", 0.3625, 0.3385, 0.1255], ["O", 0.7969, 0.8922, 0.428], ["O", 0.4899, 0.7844, 0.8369], ["O", 0.9005, 0.4974, 0.1463], ["Si", 0.0622, 0.8158, 0.2298], ["O", 0.1862, 0.8338, 0.5159], ["Hf", 0.9606, 0.0983, 0.5876], ["Si", 0.4972, 0.7059, 0.4604], ["O", 0.3655, 0.1114, 0.14], ["O", 0.6235, 0.8962, 0.1788], ["Si", 0.05, 0.9317, 0.8202], ["O", 0.9177, 0.3344, 0.4067], ["N", 0.0766, 0.8905, 0.1041], ["O", 0.254, 0.664, 0.8037], ["O", 0.4156, 0.9, 0.2559], ["Si", 0.2059, 0.1277, 0.8331], ["O", 0.271, 0.8657, 0.7104], ["N", 0.5885, 0.8018, 0.3924], ["Hf", 0.2327, 0.0015, 0.5868], ["O", 0.9152, 0.4917, 0.5733], ["Si", 0.9801, 0.3718, 0.5361], ["O", 0.2872, 0.1787, 0.9369], ["O", 0.9909, 0.8949, 0.3246], ["O", 0.6789, 0.4958, 0.9068], ["O", 0.1149, 0.1028, 0.5135], ["O", 0.9672, 0.5891, 0.3702], ["Si", 0.7354, 0.7681, 0.3979], ["Hf", 0.1089, 0.3265, 0.3235], ["Si", 0.7365, 0.4023, 0.8123], ["Hf", 0.9587, 0.7993, 0.9979], ["O", 0.9585, 0.2357, 0.2289], ["Hf", 0.4658, 0.1298, 0.9741], ["N", 0.1728, 0.9865, 0.8865], ["O", 0.6099, 0.9368, 0.6977], ["O", 0.2605, 0.242, 0.311], ["O", 0.2159, 0.6203, 0.5383], ["O", 0.8196, 0.0166, 0.2186], ["O", 0.6256, 0.6782, 0.0819], ["Hf", 0.4738, 0.1571, 0.4703], ["O", 0.833, 0.0959, 0.7261], ["Si", 0.2249, 0.5303, 0.8461], ["N", 0.3708, 0.7078, 0.3946], ["N", 0.8757, 0.1448, 0.0114]]}, "structure_after_r2scan": {"lattice_angstrom": [[11.305, 0.278, -0.225], [0.278, 11.541, -0.15], [-0.225, -0.15, 11.397]], "sites_fractional": [["O", 0.2751, 0.0962, 0.7176], ["O", 0.5845, 0.5783, 0.4598], ["O", 0.779, 0.7499, 0.2634], ["O", 0.3553, 0.5892, 0.1384], ["N", 0.5745, 0.0587, 0.3541], ["O", 0.5347, 0.7303, 0.6045], ["Si", 0.853, 0.2236, 0.3367], ["Si", 0.9908, 0.5646, 0.2287], ["Si", 0.5437, 0.924, 0.3025], ["O", 0.1021, 0.1234, 0.118], ["Hf", 0.6556, 0.0969, 0.7543], ["O", 0.4739, 0.2445, 0.2999], ["N", 0.8973, 0.1125, 0.423], ["Si", 0.7057, 0.7924, 0.1457], ["Si", 0.5996, 0.1667, 0.2628], ["O", 0.3737, 0.0206, 0.5003], ["Hf", 0.1688, 0.712, 0.6765], ["O", 0.9944, 0.6963, 0.1716], ["O", 0.7077, 0.702, 0.7434], ["O", 0.3059, 0.8239, 0.0495], ["Hf", 0.956, 0.4804, 0.9795], ["Hf", 0.2141, 0.9965, 0.0615], ["Hf", 0.2557, 0.4687, 0.0914], ["O", 0.5976, 0.1437, 0.1213], ["N", 0.1854, 0.746, 0.2943], ["N", 0.1146, 0.4685, 0.2202], ["Hf", 0.3429, 0.7472, 0.209], ["O", 0.575, 0.1745, 0.6076], ["O", 0.3058, 0.4425, 0.9245], ["N", 0.7936, 0.6927, 0.4975], ["Hf", 0.8999, 0.227, 0.8493], ["O", 0.9288, 0.9284, 0.8816], ["O", 0.4107, 0.9805, 0.9375], ["O", 0.388, 0.3108, 0.5392], ["Si", 0.249, 0.7168, 0.4291], ["N", 0.6489, 0.4365, 0.6827], ["Hf", 0.7474, 0.0288, 0.056], ["N", 0.7855, 0.8438, 0.0364], ["O", 0.0233, 0.6828, 0.5808], ["Hf", 0.3547, 0.8274, 0.8808], ["N", 0.8738, 0.4072, 0.8395], ["O", 0.7133, 0.244, 0.3017], ["O", 0.6296, 0.0547, 0.9197], ["Si", 0.9259, 0.6247, 0.4987], ["Si", 0.3488, 0.227, 0.2169], ["Hf", 0.2591, 0.4433, 0.5811], ["Hf", 0.6943, 0.6673, 0.9273], ["O", 0.1185, 0.5472, 0.9566], ["O", 0.0648, 0.1723, 0.7923], ["O", 0.1612, 0.5236, 0.7227], ["Si", 0.9806, 0.1956, 0.0889], ["O", 0.8732, 0.6413, 0.9397], ["Hf", 0.6929, 0.5811, 0.596], ["Si", 0.882, 0.9863, 0.3436], ["O", 0.49, 0.2141, 0.8205], ["O", 0.0713, 0.7744, 0.8176], ["O", 0.3798, 0.4547, 0.7113], ["O", 0.0105, 0.3087, 0.0109], ["N", 0.1032, 0.3842, 0.5003], ["O", 0.709, 0.2667, 0.8256], ["O", 0.0479, 0.9541, 0.6749], ["O", 0.9309, 0.2777, 0.6248], ["Si", 0.5948, 0.7979, 0.7195], ["Hf", 0.5017, 0.3323, 0.6932], ["O", 0.3527, 0.3276, 0.1246], ["O", 0.802, 0.9135, 0.4269], ["O", 0.5282, 0.7728, 0.8425], ["O", 0.8929, 0.5053, 0.1416], ["Si", 0.0661, 0.8131, 0.2272], ["O", 0.1997, 0.8143, 0.5228], ["Hf", 0.9685, 0.1062, 0.5969], ["Si", 0.5187, 0.708, 0.4553], ["O", 0.3553, 0.1058, 0.1432], ["O", 0.6228, 0.9073, 0.1811], ["Si", 0.0501, 0.9172, 0.8117], ["O", 0.9022, 0.3422, 0.4037], ["N", 0.0807, 0.8797, 0.0998], ["O", 0.2831, 0.6626, 0.8372], ["O", 0.4118, 0.9003, 0.2563], ["Si", 0.1969, 0.1144, 0.8315], ["O", 0.2846, 0.8485, 0.7186], ["N", 0.5957, 0.8126, 0.3936], ["Hf", 0.2365, 0.983, 0.5896], ["O", 0.8865, 0.502, 0.5661], ["Si", 0.9602, 0.377, 0.537], ["O", 0.273, 0.1719, 0.9385], ["O", 0.9963, 0.8976, 0.3214], ["O", 0.6674, 0.5028, 0.9081], ["O", 0.1209, 0.0972, 0.5234], ["O", 0.9679, 0.5849, 0.368], ["Si", 0.746, 0.7891, 0.3987], ["Hf", 0.0919, 0.3324, 0.3247], ["Si", 0.7255, 0.4083, 0.8122], ["Hf", 0.9565, 0.7949, 0.9897], ["O", 0.9463, 0.2433, 0.2264], ["Hf", 0.4556, 0.1352, 0.9731], ["N", 0.1662, 0.9799, 0.8867], ["O", 0.6198, 0.9304, 0.7019], ["O", 0.2447, 0.2442, 0.31], ["O", 0.2429, 0.6032, 0.5195], ["O", 0.8213, 0.0322, 0.2216], ["O", 0.6263, 0.6925, 0.0848], ["Hf", 0.4624, 0.1514, 0.473], ["O", 0.8304, 0.1005, 0.7262], ["Si", 0.2267, 0.5372, 0.8544], ["N", 0.3882, 0.7059, 0.3894], ["N", 0.8687, 0.1424, 0.0062]]}, "run_times": ["r²SCAN and HSE06 on the channel's crystal in our DFT code (8 atoms): 26 s on 16 vCPUs (Intel Xeon).", "melt, quench and vibrations of the glass with PET-MAD, 6 runs (107 atoms): 2,197 to 2,683 s each on 4 vCPUs (AMD EPYC).", "r²SCAN relaxation of the glass in our DFT code, 6 runs (107 atoms): 166 to 1,080 s each on 16 vCPUs (AMD EPYC, Intel Xeon).", "levels of the glass in our DFT code, once with HSE06 and twice with dielectric-dependent PBE0, 6 runs (107 atoms): 377 to 903 s each on 16 vCPUs (AMD EPYC, Intel Xeon).", "melt and quench of the insulator on the channel with PET-MAD, 10 runs (221 atoms): 871 to 4,599 s each on 16 vCPUs (AMD EPYC).", "r²SCAN relaxation of the stack in our DFT code, 10 runs (221 atoms): 162 to 414 s each on 16 vCPUs (AMD EPYC, Intel Xeon)."]}